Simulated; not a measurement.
{"formula": "Li4SnSe4", "space_group": "Pnma", "property": "relaxed structure and formation energy", "method": {"name": "r²SCAN", "program": "dft", "known_error": "On compounds other than oxides and halides in our tests, it missed measured formation enthalpies by 0.06 eV per atom and volumes by 1.6% on average. Its competing phases and elements may have used any of our builds. Put on one zero, their energies agreed within 0.13 meV per atom in nine of ten, but about one magnetic run in fifty ended in another state."}, "notes": ["A learned potential took the relaxation's first steps, and DFT finished it. No distortion of lower symmetry was looked for, except any that an order of spins or orbitals brings, so the crystal may be unstable against one.", "The values with spin–orbit coupling rest on a further run, with no atom moved. All the others leave it out.", "The hull is built from a list of measured and predicted phases of these elements, in the same method. Most of those were relaxed by a learned potential and then loosely by DFT, which in a few left the potential's cell as it was.", "A label such as Li1 counts that element's sites, in the structure's order.", "The formation energy is relative to bcc Li, grey Sn and trigonal Se.", "The gap in r²SCAN is typically 20 to 30% too narrow, by our tests."], "values": {"formation_energy_eV_per_atom": -1.12, "energy_above_hull_meV_per_atom": 0, "cohesive_energy_eV_per_atom": 3.31, "band_gap_eV": 2.11, "gap_is_direct": false, "least_direct_gap_eV": 2.21, "density_g_per_cm3": 3.71, "volume_Å3_per_atom": 23.0, "magnetic_order": "none", "formation_energy_with_spin_orbit_eV_per_atom": -1.118, "band_gap_with_spin_orbit_eV": 2.02, "least_direct_gap_with_spin_orbit_eV": 2.11, "dimensions_of_bonding": 3, "is_polar": false, "nearest_neighbours_Å": {"Sn–Se": 2.52, "Li–Se": 2.54}, "neighbours": {"Li1": "6 Se (2 at 2.78, 2 at 2.80 and 2 at 2.99 Å) and 2 Li at 2.90 Å [LiSe₆ octahedron]", "Li2 and Li3": "4 Se at 2.54 to 2.68 Å [LiSe₄, with angles of 93 to 122°]", "Sn": "4 Se (2 at 2.52, 1 at 2.53 and 1 at 2.56 Å) [SnSe₄ tetrahedron, angles 105 to 114°]", "Se1": "1 Sn at 2.56 Å and 5 Li (1 at 2.63, 2 at 2.68 and 2 at 2.78 Å)", "Se2": "1 Sn at 2.53 Å and 5 Li (2 at 2.54, 1 at 2.66 and 2 at 2.99 Å)", "Se3": "1 Sn at 2.52 Å and 4 Li at 2.54 to 2.80 Å"}, "shortest_distances_of_other_pairs_Å": {"Li–Sn": 3.22}, "lowest_mixture_of_other_formulas": [{"formula": "Li2SnSe3", "space_group": "Cc", "share_of_atoms": 0.667, "formation_energy_eV_per_atom": -0.963, "structure_is_from": "the Materials Project"}, {"formula": "Li2Se", "space_group": "Fm-3m", "share_of_atoms": 0.333, "formation_energy_eV_per_atom": -1.429, "structure_is_from": "the Materials Project"}], "energy_above_that_mixture_meV_per_atom": -1}, "measured": ["Measured at 173 K: a = 14.931 Å, b = 8.222 Å and c = 6.599 Å (Kaib et al., Chemistry of Materials, 2013; COD 4001781). The relaxed volume is 2.2% larger. In the measured cell, the relaxed fractional coordinates put every atom within 0.11 Å of its measured place.", "Measured: density 3.791 g/cm³ (orthorhombic, single crystal, calculated from X-ray cell).", "Measured: volume 22.50 Å³/atom (173 K, diffraction)."], "structure": {"cell": {"a": 14.972, "b": 8.291, "c": 6.67}, "sites": [["Li", "4a", 0, 0, 0], ["Li", "4c", 0.0879, 0.25, 0.3782], ["Li", "8d", 0.1767, 0.5043, 0.8218], ["Sn", "4c", 0.4081, 0.25, 0.857], ["Se", "4c", 0.0692, 0.25, 0.7697], ["Se", "4c", 0.4174, 0.25, 0.2357], ["Se", "8d", 0.1607, 0.0027, 0.2141]], "relaxed_in": "r²SCAN", "before_relaxation": {"source": "a measured one from the Crystallography Open Database", "space_group": "Pnma", "cell": {"a": 14.931, "b": 8.222, "c": 6.599}, "sites": [["Li", "4a", 0, 0, 0], ["Li", "4c", 0.088, 0.25, 0.394], ["Li", "8d", 0.178, 0.505, 0.82], ["Sn", "4c", 0.4079, 0.25, 0.8575], ["Se", "4c", 0.068, 0.25, 0.7717], ["Se", "4c", 0.4178, 0.25, 0.2363], ["Se", "8d", 0.1613, 0.0025, 0.2157]]}}, "notes_on_the_results": {"notes": ["Through its 6 Se, Li1 shares faces with 2 Li, edges with 4 Li and 2 Sn, and corners with 8 Li (Li–Se–Li 126 to 166°) and 2 Sn. Through its 4 Se, Li2 shares edges with 2 Li and 1 Sn, and corners with 10 Li (Li–Se–Li 94 to 127°) and 2 Sn. Through its 4 Se, Li3 shares a face with 1 Li, and corners with 11 Li (Li–Se–Li 94 to 166°) and 4 Sn. Through its 4 Se, Sn shares edges with 3 Li, and corners with 12 Li.", "Learned potentials relaxed some other structures of this formula and put them higher, and DFT didn't calculate them, so one may still be lower. The nearest is in space group P4_2/nmc, and is estimated to lie about 10 meV per atom higher.", "The relaxed crystal is itself among the listed phases, one from the Materials Project, and the Materials Project or the COD lists a sample in its space group.", "No moments survive from a start with parallel spins.", "The band gap is indirect, from Γ to a point near k = (0, 0, 0.33). The least direct gap lies at Γ. Here k is in the reciprocal axes of the conventional cell."]}, "run_times": {"relaxation_and_ground_state": ["The learned potential PET-MAD, first guess at the structure, which DFT may not use (36 atoms): 15 s on 4 vCPUs (AMD EPYC).", "r²SCAN single point, 2 runs (36 atoms): 14 s (12 k-points, spin-polarised) and 17 s (48 k-points) on 16 vCPUs (AMD EPYC).", "r²SCAN single point (36 atoms, 8 k-points): 22 s on 4 vCPUs (AMD EPYC).", "r²SCAN relaxation (36 atoms, 12 k-points, 5 steps): 13 s on 16 vCPUs (AMD EPYC).", "r²SCAN single point with band energies, 3 runs (36 atoms, 12 k-points): from 10 s (bands at 11 k-points) to 16 s (bands at 22 k-points) on 16 vCPUs (AMD EPYC), summing to 37 s.", "r²SCAN+SOC single point with band energies (36 atoms, 8 k-points, bands at 12 k-points): 43 s on 16 vCPUs (AMD EPYC).", "Together these used 36 vCPU-minutes."]}}